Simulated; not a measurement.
{"formula": "LaMnTeO6", "space_group": "C2/c", "property": "electronic permittivity and Born charges", "method": {"name": "HSE06 perturbation theory, with the ions held, on the structure from r²SCAN+U (U = 1.7 eV on Mn), in its magnetic order", "program": "dft", "known_error": "In our tests of HSE06 on 15 magnetic insulators, beside four in which it gave no value or didn't finish, the electronic permittivity was typically 6% from the measured one, and no crystal's mean error was much over 10%, except in two compounds of Eu, whose values were 20 and 51% too high."}, "notes": ["The indices and the reflectance, at normal incidence, hold well below the gap and above the vibrations, and the polarisability is by Clausius and Mossotti's relation. A single permittivity is a mean over directions, and the single index and the reflectance follow from the mean electronic permittivity. The principal indices are listed lowest first, and the birefringence is their spread.", "Tensors have x along a and y in the plane of a and b, and a Born tensor is that of the atom at its site's listed position, with a row for each direction of the field. An element's sites are numbered in the structure's order.", "The structure's stability wasn't tested in HSE06.", "The values leave out spin–orbit coupling.", "The remaining notes are on the crystal's structure and ground state.", "In our tests on oxides, the gap in r²SCAN with a U missed measured ones by 0.5 eV on average, and was about as often too wide as too narrow.", "r²SCAN+U can choose the wrong magnetic order, or give one to a crystal that really has none.", "With a U, an order of the d orbitals can distort a crystal far more than it really does."], "caution": "Some of these results are doubtful; see the notes after them.", "values": {"electronic_permittivity": 3.83, "refractive_index": 1.96, "principal_refractive_indices": [1.861, 1.967, 2.042], "birefringence": 0.181, "reflectance_below_the_gap": 0.105, "electronic_polarisability_Å3_per_formula_unit": 14.2, "electronic_permittivity_tensor": [[3.85, 0, 0.09], [0, 4.17, 0], [0.09, 0, 3.49]], "born_charges_e": [{"site": "La", "mean": 4.48, "tensor": [[3.95, -0.08, 0.09], [0.06, 4.28, -0.03], [-0.1, -0.21, 5.23]]}, {"site": "Mn", "mean": 3.13, "tensor": [[3.43, 0, 0.21], [0, 3.88, 0], [0.17, 0, 2.09]]}, {"site": "Te", "mean": 5.15, "tensor": [[5.82, 0, -0.47], [0, 5.66, 0], [0.02, 0, 3.96]]}, {"site": "O1", "mean": -2.05, "tensor": [[-1.89, 0.07, -0.57], [-0.08, -2.48, -0.16], [-0.76, -0.12, -1.79]]}, {"site": "O2", "mean": -2.12, "tensor": [[-2.09, 0.08, 0.28], [0.05, -2.25, 0.71], [0.24, 0.86, -2.01]]}, {"site": "O3", "mean": -2.22, "tensor": [[-2.63, 0.38, 0.38], [0.39, -2.18, 0.76], [0.47, 0.69, -1.84]]}]}, "structure": {"cell": {"a": 5.342, "b": 8.825, "c": 10.396, "beta": 91.5}, "sites": [["La", "4a", 0, 0, 0], ["Mn", "4e", 0, 0.3284, 0.25], ["Te", "4e", 0, 0.6646, 0.25], ["O", "8f", 0.1253, 0.4956, 0.3534], ["O", "8f", 0.1617, 0.1962, 0.8628], ["O", "8f", 0.1936, 0.1766, 0.3478]], "relaxed_in": "r²SCAN+U (U = 1.7 eV on Mn)", "starting_structure": "a calculated one from the Open Quantum Materials Database"}, "ground_state": {"method": "r²SCAN+U", "program": "dft", "energy_above_hull_meV_per_atom": 0, "magnetic_order": "ferromagnetic", "kind_of_order_is_decided_in_this_method": false}, "notes_on_the_results": {"notes": ["Where the gap without exact exchange is narrow or closed, as it is here, HSE06's electronic permittivity can be far off.", "The remaining notes are on the crystal's structure and ground state.", "The crystal's relaxation began in space group P-31c with 18 atoms in the primitive cell, and didn't keep that symmetry.", "The magnetic order is undecided, since the lowest states are too close to rank with confidence.", "The gap depends on the order: in r²SCAN+U and on the same k-points, another state, with opposed spins and no net moment, has a gap that is 0.16 eV wider."]}, "run_times": {"this_property": ["HSE06 single point (18 atoms, 32 k-points, spin-polarised): 3.3 min on 16 vCPUs (AMD EPYC).", "HSE06 DFPT permittivity and Born charges with their ground state (18 atoms, 32 k-points, further k-points of its own for the field's response, spin-polarised): 4.5 min on 32 vCPUs (AMD EPYC).", "Together these used 3.3 vCPU-hours."]}}